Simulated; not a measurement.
{"step": "CH3CH(CH3)NH* → CH3CH(CH3)N* + H*", "face": "NiSi(010)", "about": "Part of a network of reactions for the thermal atomic layer deposition of NiSi on itself. The slab was cut from the crystal at rev-vdW-DF2's lattice (a = 5.156, b = 3.364, c = 5.600 Å), and is 6.7 Å thick, with its lowest 40% of atoms held and Ni and Si outermost. In rev-vdW-DF2 its surface energy is 16% above that of the lowest face that was tried, (111), at chemical potentials midway between those of the film's equilibria with its two neighbouring solids. In rev-vdW-DF2's tests of this slab with Cl, CO and an adatom, a finer k-mesh than the energies' moved an energy of adsorption by up to 0.01 eV (0.9%), a wider cell (where the site was the same) by 0.05 eV (3.9%), and more held layers by 0.03 eV (2.3%), where the percentages are of those energies' mean size. Large adsorbates in the wide cell also shift the top atoms sideways, by up to 0.5 Å, which those tests don't cover. ", "method": "Plane-wave PAW DFT in our DFT code. rev-vdW-DF2 made the structures and vibrations, from starts that learned potentials proposed, and r²SCAN+rVV10, optB88-vdW and RPBE are single points on those structures. optB88-vdW is close kin to rev-vdW-DF2, so their agreement shows little, and RPBE has no dispersion, so it binds large fragments too weakly. A star marks what is adsorbed. Each fragment is alone in its cell on a clean face, where a film that grows is crowded and rough. Energies are electronic, with no zero-point energy unless they say so. The slab is Ni40Si40, with its lowest 32 atoms held, in a cell of 1.16 nm² by 25 Å, with a dipole correction. Its k-mesh is 2×2 shifted for structures and 3×3 shifted for energies, which are extrapolated from a Gaussian smearing of 0.2 eV. Each energy had a search for lower electronic states. rev-vdW-DF2's also tested for a magnet, and the other methods have spin only where it found one. Wavenumbers are with the slab held still, so by the reduced mass the stretch of a bond to one of its atoms is too low, by up to about half where that atom is much the lighter. Reactants and products are each at their lowest found, and apart, from runs that aren't among those timed here. Atoms count as bonded within 1.22 times the sum of their covalent radii plus 0.1 Å, and hollows of different stacking aren't told apart.", "search": "The learned potential PET-MAD began 18 scans and 40 guesses with the bonds half made, and refined the lowest, which it also tried at 24 other places. Another learned potential climbed from 32 copies of the lowest tops. DFT tried 3 of the lowest paths, and a lower one may exist. Moves between sites and conformers are taken to be faster than the step. One calculator jumped between all these structures, which is the likely cause of any warning on its trajectory's energy.", "known_errors": ["Against 15 barriers of small molecules on Ru, Rh, Ir and NiAl, derived from measurements (three are those of functionals that match molecular beams, one of them RPBE), the mean absolute error was 0.41 eV (46% of the mean size) in rev-vdW-DF2, 0.50 (55%) in r²SCAN+rVV10, 0.35 (39%) in optB88-vdW and 0.16 (18%) in RPBE. On average rev-vdW-DF2 put the 7 from the gas 0.56 eV (77%) too low, the 5 splittings on the surface 0.29 eV (31%) too low and the 3 recombinations 0.28 eV (22%) too high. In rev-vdW-DF2, 29 differences between them of over 0.2 eV (0.87 on average) were 58% off, and 86% had the right sign. So rev-vdW-DF2 missed our pass mark (0.2 eV and 25%, with differences under 50% off and 85% right in sign). RPBE met it. Trends between faces are barely tested. No measured case had a halogen, a precursor or a large ligand, or was on Mo or a silicide.", "A random 162 steps were searched again on PET-MAD alone, about three times as hard and from another seed. In rev-vdW-DF2 its top was over 0.1 eV lower (about 14% of a typical barrier) in 24, and that much higher in 11. Only 10 of the lower ones were converged saddles that lead to the products, and those were at most 0.5 eV lower.", "As a test of the program alone, VASP made r²SCAN+rVV10 single points on the same structures for 1099 steps of smaller fragments without spin. Its barriers differed from our DFT code's by a mean 0.004 eV (0.6% of their mean size), and by at most 0.03."], "outcome": "The top is a saddle that was converged on DFT's forces, with a negative curvature along its mode. DFT relaxations from its two sides gave the structures before and after it. Those could stop at 0.05 eV/Å, so either may be a shelf and no true minimum.", "top_above_the_reactants_eV": {"rev-vdW-DF2": 1.05, "r²SCAN+rVV10": 1.16, "optB88-vdW": 1.07, "RPBE": 1.12, "range": "0.11 eV, 10% of their mean size (0.11 eV without RPBE)"}, "reaction_energy_eV": {"rev-vdW-DF2": -0.22, "r²SCAN+rVV10": -0.34, "optB88-vdW": -0.26, "RPBE": -0.14, "range": "0.20 eV, 83% of their mean size (0.12 eV without RPBE)", "signs": "agree"}, "rates": {"about": "By transition-state theory, at kT/h over the highest in free energy of the top and the two sides, with no tunnelling, diffusion or count of equivalent paths. Where two fragments meet, a constant is per site, and is to be multiplied by both coverages. The adsorbate's atoms vibrate harmonically on a rigid slab, with imaginary modes and those under 50 cm⁻¹ raised to that, which understates the entropy of what is loosely bound.", "°C": [200, 300, 400], "forward": {"rev-vdW-DF2_zero_point_change_to_the_top_eV": -0.22, "rev-vdW-DF2_prefactor_over_the_top_at_300_°C_per_s": "9.8e+12", "log10_rate_constant_per_s": {"rev-vdW-DF2": [4.1, 5.7, 6.9], "r²SCAN+rVV10": [2.9, 4.8, 6.1], "optB88-vdW": [3.9, 5.5, 6.7], "RPBE": [3.3, 5.1, 6.3], "range": [1.2, 0.9, 0.8], "range_without_RPBE": [1.2, 0.9, 0.8]}}, "backward": {"rev-vdW-DF2_zero_point_change_to_the_top_eV": -0.1, "rev-vdW-DF2_prefactor_over_the_top_at_300_°C_per_s": "9.6e+12", "log10_rate_constant_per_s": {"rev-vdW-DF2": [0.4, 2.7, 4.2], "r²SCAN+rVV10": [-2.0, 0.6, 2.5], "optB88-vdW": [-0.2, 2.1, 3.8], "RPBE": [0.5, 2.8, 4.3], "range": [2.5, 2.2, 1.8], "range_without_RPBE": [2.4, 2.1, 1.7]}}}, "in_rev-vdW-DF2": {"apart": {"CH3CH(CH3)NH*": "N to 2 Si", "CH3CH(CH3)N*": "N to 1 Ni and 2 Si", "H*": "H to 1 Si"}, "along_the_path": {"before": {"eV_against_the_top_on_the_structures_mesh": -0.84, "parting_N11–H12_Å": 1.04, "bonded": "N to 2 Si"}, "top": {"eV_against_the_top_on_the_structures_mesh": 0.0, "parting_N11–H12_Å": 1.54, "bonded": "N to 2 Si; H to 1 Ni"}, "after": {"eV_against_the_top_on_the_structures_mesh": -0.95, "parting_N11–H12_Å": 2.85, "bonded": "N to 2 Si; H to 2 Ni"}}, "at_the_top": {"bonds_to_the_slab_Å": {"N11–Si(s)": [1.84, 1.87], "H12–Ni(s)": [1.71]}, "own_bonds_Å": {"C1–C5": 1.53, "C5–C7": 1.53, "C5–N11": 1.48}, "bader_charge_e": -1.18, "bader_charges_e": {"C1": 0.02, "C5": 0.34, "C7": 0.01, "N11": -1.63}, "work_function_eV": {"clean": 5.01, "with_it": 4.45}, "d_band_centre_of_the_bonded_atoms_when_clean_eV": -1.77, "largest_move_of_a_slab_atom_Å": 0.29, "wavenumbers_cm-1": "1122i 53 71 88 201 242 248 270 377 410 484 553 632 821 902 922 927 958 1103 1115 1147 1298 1309 1346 1365 1420 1428 1440 1445 2884 2914 2926 2985 2995 3005 3019", "structure_Å": "C1 0.00 0.00 3.04; H2 0.16 1.00 2.60; H3 -1.00 -0.35 2.72; H4 0.00 0.10 4.14; C5 1.08 -0.98 2.59; H6 2.07 -0.59 2.91; C7 0.89 -2.37 3.20; H8 1.69 -3.05 2.89; H9 0.88 -2.30 4.30; H10 -0.08 -2.80 2.89; N11 1.13 -1.09 1.12; H12 2.43 -1.84 0.75; Si(s) 1.88 0.21 0.00; Si(s) -0.05 -1.97 0.02; Ni(s) 3.34 -3.06 -0.03"}}, "run_times": ["a search for a fragment's poses with the learned potential PET-MAD (92 atoms): 559 s on 16 vCPUs (AMD EPYC).", "a search for a step's saddles with the learned potential PET-MAD (92 atoms): 396 s on 16 vCPUs (Intel Xeon).", "rev-vdW-DF2 search for a saddle and its ends in our DFT code, with the learned potential PET-MAD choosing the steps (92 atoms): 2,485 s on 16 vCPUs (Intel Xeon).", "rev-vdW-DF2 relaxation of a slab in our DFT code (80 atoms): 40 s on 16 vCPUs (Intel Xeon).", "rev-vdW-DF2 single point on a slab in our DFT code, with a search for lower electronic states, 3 runs (80 to 92 atoms): 38 to 545 s each on 16 vCPUs (Intel Xeon).", "r²SCAN+rVV10 single point on a slab in our DFT code, with a search for lower electronic states, 2 runs (80 to 92 atoms): 246 to 477 s each on 16 vCPUs (AMD EPYC, Intel Xeon).", "optB88-vdW single point on a slab in our DFT code, with a search for lower electronic states, 2 runs (80 to 92 atoms): 35 to 54 s each on 16 vCPUs (AMD EPYC).", "RPBE single point on a slab in our DFT code, with a search for lower electronic states, 2 runs (80 to 92 atoms): 28 to 51 s each on 16 vCPUs (AMD EPYC).", "searches for saddles and their ends with a learned potential, and not DFT (92 atoms): 23 s on one shared H100.", "rev-vdW-DF2 force constants of an adsorbate by finite differences in our DFT code, 2 runs (92 atoms): 678 to 1,860 s each on 16 vCPUs (Intel Xeon)."]}